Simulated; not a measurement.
{"formula": "Mn2GeCl6", "space_group": "C2/m", "property": "Bader charges", "method": {"name": "r²SCAN+U+rVV10 (U = 1.7 eV on Mn), with Bader's analysis of the density", "program": "our DFT code", "known_error": "In our tests on over 100 crystals, our DFT code's and VASP's mean charges of an element differed by 0.01 e in the median, and by about 0.3 e at most, in perchlorates, where our DFT code's match a calculation with all the electrons."}, "notes": ["A Bader charge is not an oxidation state: in a salt it's usually smaller, and in an alloy it also counts how the atoms share the space.", "Our own script averages the atoms' charges, and gives any maximum of the density on a bond between two like atoms of a non-metal or metalloid to those atoms.", "The remaining notes are on the crystal's structure and ground state.", "In our tests on five chlorides and bromides, the gap in r²SCAN with a U was up to 1.5 eV too narrow.", "r²SCAN+U+rVV10 can choose the wrong magnetic order, or give one to a crystal that really has none."], "values": {"mean_charges_e": {"Mn": 1.45, "Ge": 1.21, "Cl": -0.69}, "mean_basin_volumes_Å3": {"Mn": 11.2, "Ge": 16.3, "Cl": 29.6}}, "structure": {"cell": {"a": 6.412, "b": 11.069, "c": 6.613, "beta": 111.8}, "sites": [["Mn", "4g", 0, 0.1665, 0], ["Ge", "2c", 0, 0, 0.5], ["Cl", "4i", 0.2373, 0, 0.2447], ["Cl", "8j", 0.2343, 0.1718, 0.7692]], "relaxed_in": "r²SCAN+U+rVV10 (U = 1.7 eV on Mn)", "starting_structure": "a calculated one from the Alexandria database"}, "ground_state": {"method": "r²SCAN+U+rVV10", "program": "our DFT code", "energy_above_hull_meV_per_atom": 53, "magnetic_order": "antiferromagnetic"}, "notes_on_the_results": {"notes": ["The remaining notes are on the crystal's structure and ground state.", "The crystal's relaxation began in space group C2/c with 18 atoms in the primitive cell, and ended within 0.03 Å of the higher symmetry of space group C2/m."]}, "run_times": {"this_property": ["Our DFT code, r²SCAN+U+rVV10 single point with Bader charges (36 atoms, 48 k-points, spin-polarised): 66 s on 16 vCPUs (AMD EPYC)."]}}